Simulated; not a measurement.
{"formula": "Zn3(PO4)2", "space_group": "C2/c", "property": "quasiparticle band gap", "method": {"name": "G₀W₀ from r²SCAN with the DFT code's correction for the incomplete basis and the self-energy's off-diagonal terms, without phonons or spin–orbit coupling, but for the values that name the coupling", "program": "The DFT code, with the basis correction and the off-diagonal terms from", "known_error": "In our tests on 8 compounds of Zn, G₀W₀ from r²SCAN with the basis correction and the self-energy's diagonal alone missed 4 measured band gaps by 0.3 eV on average (by 11% in the median) and by 0.6 at worst, and was too wide in 3 and too narrow in 1. It lay from 0.13 eV below to 1.20 eV above the 4 measured optical gaps, which excitons can lower, and differed from them by 18% in the median. Spin–orbit coupling was included in those tests. This record also has the off-diagonal terms, which usually narrow the gaps of Zn's oxides. With them and with spin–orbit coupling, in 3 compounds of Zn, G₀W₀ from r²SCAN missed 3 measured band gaps by 0.2 eV on average (by 9% in the median) and by 0.3 at worst, and was too wide in 2 and too narrow in 1."}, "notes": ["For the gap with spin–orbit coupling, each band edge is moved as the coupling moves it in r²SCAN.", "Excitons absorb light below this gap: by some tens of meV in a covalent semiconductor, by up to several tenths of an eV in an oxide, and by 1 to 4 eV where molecular ions or separate groups, such as NO₂⁻ or VO₄³⁻, hold them.", "Coordinates of k are in the reciprocal axes of the conventional cell."], "caution": "Some of these results are doubtful; see the notes after them.", "structure": {"cell": {"a": 8.192, "b": 5.647, "c": 14.971, "beta": 105.07}, "sites": [["Zn", "4e", 0, 0.2479, 0.25], ["Zn", "8f", 0.2323, 0.4456, 0.9323], ["P", "8f", 0.1597, 0.4296, 0.6286], ["O", "8f", 0.0074, 0.4702, 0.3542], ["O", "8f", 0.1191, 0.1942, 0.5779], ["O", "8f", 0.209, 0.0813, 0.2789], ["O", "8f", 0.2173, 0.3931, 0.0629]], "relaxed_in": "r²SCAN", "starting_structure": "a measured one from the Crystallography Open Database"}, "values": {"band_gap_eV": 7.03, "gap_type": "direct, or nearly so", "valence_top_at": "Γ", "conduction_bottom_at": "Γ", "least_direct_gap_eV": 7.03, "numerical_error_eV": 0.25, "quasiparticle_weight_at_valence_top": 0.8, "quasiparticle_weight_at_conduction_bottom": 0.86, "gap_between_the_same_states_in_r²SCAN_eV": 4.21, "gap_between_the_same_states_with_bare_exchange_eV": 14.6, "band_gap_with_spin_orbit_eV": 7.03, "least_direct_gap_with_spin_orbit_eV": 7.03}, "ground_state": {"method": "r²SCAN", "program": "dft", "energy_above_hull_meV_per_atom": 0, "band_gap_eV": 4.21, "magnetic_order": "none"}, "notes_on_the_results": {"notes": ["Other k-points, in another valley or along a flat band, lie so near an edge in energy that whether the gap is direct is too close to tell. Taken at face value, the valence band is 0.02 eV lower at a point near k = (0.4, 0, −0.1) than at Γ.", "On 15 k-points, with the screening and the empty bands cut off at 100 eV, G₀W₀'s gap is an unconverged 6.51 eV between the two states that form the edges with the basis correction, but before the bands mix. Extrapolating the mesh, from 9 and 15 points, changes that by −0.02 eV. The DFT code's own correction for the incomplete basis, taken from two further runs on that finer mesh, one without it and one with it and with the program's own choice of bands and screening cutoff, changes it by +0.60 eV. The self-energy's off-diagonal terms, which let the bands mix, are from one more run on that mesh, and change the gap by −0.06 eV. The numerical error is about ±0.25 eV, mostly from the basis. The basis's share of that error isn't measured for this crystal, but is taken as 40% of the correction, and at least 0.25 eV. That of the mixing isn't estimated, and is left out.", "Where r²SCAN mixes Zn's filled 3d levels into the valence top, the off-diagonal terms can undo part of that and raise the top, though no second code has checked by how much.", "The weights Z, the gaps between the same states and any remark on the bands' order are for the states before they mix.", "The compact d levels of Zn converge very slowly with the basis in GW, so where they form a band edge, the gap rests on the DFT code's correction for that basis, and may be off by a few tenths of an eV. Its accuracy isn't established for Zn, where the error may be larger.", "Spin–orbit coupling changes r²SCAN's gap by under 0.02 eV.", "The quasiparticle equation is linearised, but for the off-diagonal terms' effect, which is the difference between its roots with and without them. The weights Z are from the runs without the basis correction.", "The DFT code gives the quasiparticle levels and their correction for the basis, and our own scripts extrapolate them in k-points and interpolate them onto a denser mesh of k-points."]}, "run_times": {"this_property": ["G₀W₀@r²SCAN quasiparticle energies with their ground state, 2 runs (26 atoms, 853 bands, 100 eV screening cutoff): 12 s (9 k-points) and 50 s (15 k-points) on 16 vCPUs.", "r²SCAN single point with band energies (26 atoms, 32 k-points, bands at 8 k-points): 24 s on 4 vCPUs (Intel Xeon).", "G₀W₀@r²SCAN quasiparticle energies without the basis correction, with their ground state (26 atoms, 15 k-points, 853 bands, 100 eV screening cutoff): 2.9 min on 4 vCPUs (Intel Xeon).", "G₀W₀@r²SCAN quasiparticle energies with the basis correction, with their ground state (26 atoms, 15 k-points, 531 bands, 101 eV screening cutoff): 2.9 min on 4 vCPUs (Intel Xeon).", "G₀W₀@r²SCAN quasiparticle energies with the basis correction and off-diagonal terms, with their ground state (26 atoms, 15 k-points, 531 bands, 101 eV screening cutoff): 88 s on 4 vCPUs (Intel Xeon).", "r²SCAN+SOC single point with band energies (26 atoms, 32 k-points, with a search for the band edges over many further k-points): 21 s on 16 vCPUs (Intel Xeon).", "Together these used 53 vCPU-minutes."]}}